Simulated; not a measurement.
{"formula": "Mg2IrAu", "space_group": "Fm-3m", "property": "plasma frequency and Fermi velocity", "method": {"name": "r²SCAN", "program": "The DFT code and BoltzTraP2 26.3.1", "known_error": "In our tests on 28 metals, its plasma frequencies missed the measured ones by 13% in the median and were mostly too high, most of all in the magnets Fe and FeSn, at 1.7 and 2.6 times the measured."}, "notes": ["BoltzTraP2 interpolated the bands from 120 irreducible k-points. The sums over the Fermi surface are at 300 K, without spin–orbit coupling. The plasma frequency is Drude's, unscreened. All electrons are taken to have one mean free path λ, which isn't calculated. Correlations that make electrons heavier are left out."], "structure": {"cell": {"a": 6.323}, "sites": [["Mg", "8c", 0.25, 0.25, 0.25], ["Ir", "4a", 0, 0, 0], ["Au", "4b", 0.5, 0.5, 0.5]], "relaxed_in": "r²SCAN", "starting_structure": "a calculated one from the Alexandria database"}, "values": {"plasma_frequency_eV": 6.56, "rms_fermi_velocity_1e5_m_per_s": 8.03, "resistivity_times_mean_free_path_1e-16_ohm_m2": 10.2}, "ground_state": {"method": "r²SCAN", "program": "dft", "energy_above_hull_meV_per_atom": 56, "magnetic_order": "none"}, "notes_on_the_results": {"notes": ["On their own k-mesh, these sums have 0.40 states per eV and atom at the Fermi level.", "The remaining notes are on the crystal's structure and ground state.", "The crystal lies 56 meV per atom above another structure of this formula, one from Alexandria in space group P4/mmm."]}, "run_times": {"this_property": ["r²SCAN single point with band energies, 3 runs (4 atoms, 9×9×9 k-mesh): from 6 s (bands at 56 k-points) to 11 s (bands at 320 k-points) on 4 vCPUs (Intel Xeon), summing to 24 s.", "BoltzTraP2, band interpolation and Boltzmann transport, 2 runs (4 atoms, 3 bands): 7 s (56 irreducible k-points) and 7 s (120 irreducible k-points) on 4 vCPUs (AMD EPYC).", "Together these used 2.5 vCPU-minutes."]}}